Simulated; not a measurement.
{"what": "The passage of one HCl molecule from the gas through graphene with a 16-atom hole (four rings, fused as in pyrene) whose 10 rim atoms are replaced by O.", "series": ["Gases through graphene with a 16-atom hole (four rings, fused as in pyrene) whose 10 rim atoms are replaced by O (the gas changes)", "HCl through openings in graphene (the opening changes)"], "method": "Plane-wave PAW DFT in VASP 6.6.1, with Gaussian smearing of 0.05 eV, and a correction of the energy for the cell's dipole. Structures, and every value that names no other method, are from r²SCAN+rVV10 on a shifted 2×2 k-mesh, at its own lattice constant. Structures, paths and vibrations are on quicker settings (450 eV, coarser grids and softer datasets), and the values under energies are single points at 500 eV. At each minimum and top the next lower total moment was tried too. So was the next higher, if the free guest and the empty sheet have that much, if moments were opposed, or if the gap for turning a spin was under 1.2 eV. Where a low-lying state had two or more unpaired electrons on separate atoms, one start with those opposed was tried as well. The values of HSE06+D3(BJ), rev-vdW-DF2, RPBE+D3(0) are single points at those structures, from r²SCAN+rVV10's lowest spin state and any of another total within 0.4 eV, and not their own minima or saddles. D3 is added by the library dftd3, with no three-body term. Each value under energies includes the change that r²SCAN+rVV10 gave on a shifted 4×4 k-mesh. The periodic cell is neutral, with one guest, and the sheet free-standing, with no substrate or field. Spin is collinear, with no spin–orbit coupling. Energies are static, with no zero-point or thermal terms, except where they say so.", "search": "The learned potential PET-MAD-S 1.6 proposed the structures. It relaxed the gas from 36 random places and turns within the sheet, each at a fixed height and within 4.1 Å of the defect's middle, and from ten above it. From 2 of the lowest of those in which the gas and the sheet stayed whole, it pulled the gas out to both sides, which gave 2 whole ways through. r²SCAN+rVV10 followed the lowest from end to end, by our own optimiser: each image was relaxed across the path, with a spring to its proposed place, and the saddles of any highest humps were then converged with no spring. A saddle's order was tested only in the gas's own vibrations. Minima were relaxed in r²SCAN+rVV10 with every atom free and the cell fixed. No way was tried on which the gas comes out in pieces or changes atoms with the sheet, and reactions weren't searched for, so a lower route or minimum may exist.", "lab_check": "This kind missed four of its five marks against measurements, in r²SCAN+rVV10, one of them only for want of two rates. The barriers out of bilayer silica's cage for Ar, Kr and Xe are 1% under, 11% over and 22% over those that we infer from release temperatures on Ru (Zhong et al., Adv. Funct. Mater. 29, 1806583), so their rise from Ar to Xe is 57% too steep. Ten wells on graphene are 19% deeper in all than values scaled from graphite's, and neon's twice as deep. Three wells' heights are within 4%. Of twelve measured limits on rates through perfect sheets, ten are met, and for two we have no rate. We found no measured barrier for a known vacancy, boundary or hole, so those are unchecked.", "known_errors": "The search can miss a lower path or minimum. Eight random cases were searched again, harder and from another seed: seven gave the same within 2 meV, and one a top 16% higher. In cells 1.8 times as large, three cases on graphene and h-BN had tops and wells within 7%. The other functionals are at the main one's lattice constant, so part of their spread is strain. In graphene and h-BN, RPBE gains about 0.8 eV for each Å by which the sheet's bonds lengthen in all, which can be most of a low barrier, and rev-vdW-DF2 a third of that. On the chalcogenides that turns the relaxations' noise into up to 0.01 eV, or all of helium's well. ", "definitions": "Energies count from the free, relaxed gas and the empty sheet, unless they say otherwise. The path runs from above the sheet to below it. A height is that of the gas's centre of mass over the sheet's middle plane, as that lies about the opening. A well is a minimum in which the gas is whole, and none of its atoms lies within 1.2 times their covalent radii's sum of one of the sheet's. A minimum that fails that test counts as bonded, but for a noble gas's. The energy that is simply called the well's is that of the lowest before the path's first hump, or where the faces are alike, of any deeper one after its last, whose mirror image would come first. One within the opening is any between the first and last humps, and can lie outside the sheet. The contacts are the shortest, and the tightest for the atoms' covalent radii, and needn't be whole shells. An element's widening is the mean move, away from the gas and within the sheet's plane, of its atom that is nearest to the gas and any up to 0.3 Å further. A tilt is the angle of the line from its Cl to its H from the upward normal.", "empty_sheet": {"cell": "C102O10", "lattice_constant_A": 2.456, "faces_are_alike": true, "widest_straight_channel_radius_to_the_nuclei_A": 3.94, "buckling_A": 0.0, "cell_moment_muB": 0, "about": "This is the lowest form that was found from starts near the plain cut. One whose atoms have hopped to other sites could be lower.", "largest_move_as_the_opening_relaxed_A": 0.09}, "free_gas": {"bonds_A": ["Cl–H 1.276"], "moment_muB": 0}, "outcome": "In r²SCAN+rVV10 the path's images show no hump of over 0.02 eV, so no saddle was climbed.", "energies": {"well_over_the_free_gas_eV": {"r²SCAN+rVV10": -0.168, "HSE06+D3(BJ)": -0.177, "rev-vdW-DF2": -0.163, "RPBE+D3(0)": -0.184}}, "agreement": {"well_over_the_free_gas": "The 4 functionals span 0.021 eV (12% of r²SCAN+rVV10's value), and agree on the sign."}, "well": {"height_A": 0.08, "from_the_axis_A": 0.54, "tilt_degrees": 91, "own_bonds_A": ["Cl–H 1.282"], "closest_contacts_A": ["H to O 2.24"], "bader_charge_e": -0.01, "largest_move_of_a_sheet_atom_A": 0.01, "cell_moment_muB": 0}, "path": {"about": "In r²SCAN+rVV10 on the quicker settings and the coarser mesh, with the smearing's entropy. Here energies count from the first image, in which the gas is already near the sheet, at about -0.06 eV from the free gas. The images include the saddles that were climbed. The others are only roughly relaxed, on springs, and can lie a few per cent over those. Of two humps that mirror each other only one was climbed.", "images_height_A": [3.76, 3.22, 2.67, 2.14, 1.76, 1.33, 0.85, 0.27, -0.32, -0.91, -1.4, -1.85, -2.17, -2.65, -3.21, -3.76], "images_eV": [0.0, -0.04, -0.08, -0.1, -0.1, -0.1, -0.1, -0.11, -0.1, -0.1, -0.1, -0.1, -0.09, -0.09, -0.05, -0.01], "images_tilt_degrees": [153, 153, 152, 143, 132, 121, 109, 96, 82, 70, 57, 46, 38, 22, 23, 23]}, "structures": {"about": "Cartesian positions in Å, from r²SCAN+rVV10, of the guest and then of 30 of the sheet's atoms about its way.", "cell": [[19.648, 0.0, 0.0], [-9.824, 17.016, 0.0], [0.0, 0.0, 14.0]], "empty": ["C -3.02 4.57 0.00", "O -1.75 3.91 0.00", "O 1.75 -3.91 0.00", "C 3.02 -4.57 0.00", "C -0.61 4.66 0.00", "O 0.53 3.90 0.00", "C -0.61 6.02 0.00", "C 4.23 -3.85 0.00", "O 4.25 -2.45 0.00", "O 4.26 0.44 0.00", "C 5.47 -0.33 0.00", "O 3.11 2.41 0.00", "C 4.34 1.80 0.00", "C 1.81 4.55 0.00", "C 3.03 3.84 0.00", "C 1.84 5.99 0.00", "C 5.45 -1.74 0.00", "C 5.52 2.48 0.00", "C -5.52 -2.48 0.00", "C -5.47 0.33 0.00", "O -4.26 -0.44 0.00", "C -5.45 1.74 0.00", "C -3.03 -3.84 0.00", "C -1.81 -4.55 0.00", "C -4.34 -1.80 0.00", "O -3.11 -2.41 0.00", "O -4.25 2.45 0.00", "C -4.23 3.85 0.00", "O -0.53 -3.90 0.00", "C 0.61 -4.66 0.00"], "well": ["Cl -0.21 0.47 0.08", "H 0.17 1.69 0.05", "C -3.02 4.57 0.00", "O -1.75 3.91 0.00", "O 1.75 -3.91 0.00", "C 3.02 -4.57 0.00", "C -0.61 4.66 0.00", "O 0.53 3.90 0.00", "C -0.61 6.02 0.00", "C 4.23 -3.85 0.00", "O 4.25 -2.45 0.00", "O 4.26 0.44 0.00", "C 5.47 -0.33 0.00", "O 3.11 2.41 0.00", "C 4.34 1.80 0.00", "C 1.82 4.55 0.00", "C 3.03 3.84 0.00", "C 1.84 5.99 0.00", "C 5.45 -1.74 0.00", "C 5.52 2.48 0.00", "C -5.52 -2.48 0.00", "C -5.47 0.33 0.00", "O -4.26 -0.44 0.00", "C -5.45 1.74 0.00", "C -3.03 -3.84 0.00", "C -1.81 -4.55 0.00", "C -4.34 -1.80 0.00", "O -3.11 -2.41 0.00", "O -4.25 2.45 0.00", "C -4.23 3.85 0.00", "O -0.53 -3.90 0.00", "C 0.61 -4.66 0.00"]}, "run_times": ["r²SCAN+rVV10 relaxations of the perfect sheet's unit in VASP, at eight lattice constants (2 atoms): 292 s on 8 vCPUs (AMD EPYC).", "starting structures, relaxed by the learned potential PET-MAD-S 1.6, 2 runs (112 atoms): 82 to 288 s each on 4 vCPUs (AMD EPYC).", "r²SCAN+rVV10 relaxation in VASP, with any trials of other spin states, 6 runs (112 to 114 atoms): 4,256 to 12,838 s each on 16 vCPUs (AMD EPYC, Intel Xeon).", "r²SCAN+rVV10 relaxation in VASP, with any trials of other spin states (2 atoms): 515 s on 8 vCPUs (AMD EPYC).", "a search for resting places and paths, by the learned potential PET-MAD-S 1.6 (114 atoms): 1,161 s on 8 vCPUs (AMD EPYC).", "r²SCAN+rVV10 relaxation of one image across its path, in VASP, 16 runs (114 atoms): 848 to 2,506 s each on 16 vCPUs (AMD EPYC, Intel Xeon).", "single points in VASP, with any trials of other spin states, by r²SCAN+rVV10, rev-vdW-DF2, RPBE+D3(0), 2 runs (112 to 114 atoms): 15,725 to 19,900 s each on 16 vCPUs (AMD EPYC, Intel Xeon).", "single points in VASP, with any trials of other spin states, by r²SCAN+rVV10, HSE06+D3(BJ), 2 runs (112 to 114 atoms): 8,677 to 13,213 s each on 32 vCPUs (AMD EPYC).", "the guest's vibrations by finite differences, in r²SCAN+rVV10, in VASP (2 atoms): 434 s on 8 vCPUs (AMD EPYC).", "single points in VASP, with any trials of other spin states, by r²SCAN+rVV10, rev-vdW-DF2, RPBE+D3(0) (2 atoms): 257 s on 8 vCPUs (AMD EPYC).", "single points in VASP, with any trials of other spin states, by r²SCAN+rVV10, HSE06+D3(BJ) (2 atoms): 206 s on 8 vCPUs (AMD EPYC).", "single points in VASP, with any trials of other spin states, by r²SCAN+rVV10 (2 atoms): 54 s on 8 vCPUs (AMD EPYC)."]}